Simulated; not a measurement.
{"formula": "LiAcSnSe3", "space_group": "P2_1/m", "property": "Mössbauer parameters", "of": {"nucleus": "119Sn"}, "method": {"name": "r²SCAN+rVV10", "program": "dft", "known_error": "In our tests its isomer shifts missed 27 measured ones by 0.12 mm/s on average, and its splittings were typically a quarter off, and too large for tin(II)."}, "notes": ["The parameters are for atoms at rest. Velocities are for the γ ray of 23.87 keV. The splitting has the sign of eQVzz, for the excited level's tabulated quadrupole moment Q of −132 mb (Stone, IAEA, INDC(NDS)-0833, 2021).", "The isomer shift is against CaSnO₃ or SnO₂, from the density at the nucleus by a straight line that is fitted to the measured shifts of 27 sites. How well it ranks similar crystals hasn't been tested.", "Spin–orbit coupling is left out, which can move the gradients at and beside Sn. In our tests it moved some heavy elements' by next to nothing, and Bi's in Bi₂Se₃ by over half.", "The remaining notes are on the crystal's structure and ground state.", "The gap in r²SCAN+rVV10 is typically 20 to 30% too narrow, by our tests."], "structure": {"cell": {"a": 8.851, "b": 4.206, "c": 9.211, "beta": 101.4}, "sites": [["Li", "2e", 0.0986, 0.25, 0.0938], ["Ac", "2e", 0.1729, 0.25, 0.7268], ["Sn", "2e", 0.66, 0.25, 0.6545], ["Se", "2e", 0.1033, 0.25, 0.3736], ["Se", "2e", 0.5858, 0.25, 0.3441], ["Se", "2e", 0.8028, 0.25, 0.0157]], "relaxed_in": "r²SCAN+rVV10", "starting_structure": "a calculated one from the Alexandria database"}, "values": {"sites": {"Sn": {"isomer_shift_mm_per_s": 3.87, "quadrupole_splitting_mm_per_s": 0.68, "Vzz_1e21_V_per_m2": -8.19, "asymmetry": 0.07, "Vzz_axis": "towards a neighbouring Se"}}}, "ground_state": {"method": "r²SCAN+rVV10", "program": "dft", "energy_above_hull_meV_per_atom": 74, "magnetic_order": "none"}, "notes_on_the_results": {"notes": ["By Löwdin's projections, Sn's valence shell holds 1.90 s and 1.66 p electrons, of which the p orbital along the axis of Vzz holds 0.60 electrons, and the two across it 0.53 each on average. These counts move charge from anions to cations, so they compare only between sites with like neighbours, and to about 0.03 electron. In our tests an imbalance of under 0.2 electron followed the gradient poorly. In a few test crystals an s electron was worth about +3.6 mm/s of shift, and a p electron −0.4."]}, "run_times": {"this_property": ["r²SCAN+rVV10 single point with electric field gradients (12 atoms, 120 k-points): 30 s on 16 vCPUs (Intel Xeon).", "r²SCAN+rVV10 single point (12 atoms, 120 k-points): 29 s on 16 vCPUs (Intel Xeon).", "Together these used 16 vCPU-minutes."]}}